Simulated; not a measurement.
{"material": "amorphous B₀.₅Sc₀.₅O₀.₉₁N₀.₃₉ on GaN", "family": "amorphous insulators on GaN and silicon carbide", "design": {"channel": "GaN", "host": "Sc", "guest": "B", "share": 0.5, "nitrogen": 0.3}, "what": "one cell of amorphous B₀.₅Sc₀.₅O₀.₉₁N₀.₃₉", "formula": "Sc26B26N20O48", "method": "Quenched from the melt with the learned potential PET-MAD, which also gave the vibrations, and relaxed with its cell in r²SCAN (our DFT code). The gap with vibrations is from one snapshot, so its difference from the gap at rest is noisy. A gap is at Γ. It passes over one filled level for every 20 anions, and up to as many empty ones that are spread over fewer than ten atoms. The optical permittivity is from r²SCAN in VASP.", "check_against_measurements": {"summary": "Barriers for holes were compared with 18 photoemission values from three groups, mostly of simple oxides on GaN. A change of insulator within one group's values was 0.63 eV off, against 1.03 eV for predicting no change, but among the metal oxides alone it was hardly better than predicting no change. Barriers for electrons failed the same check (1.6 eV off, no better than no change), and oxynitrides, the interface's own dipole and the other properties are unchecked.", "properties": {"barrier for holes": {"bar": "missed, with an error in a change of 0.63 eV, where 0.5 was allowed and predicting no change gives 1.03", "least_change_taken_as_resolved": "0.65 eV"}}, "failed": {"barrier for electrons": "an error in a change of 1.63 eV, against a bar of 0.50 and 1.60 for predicting no change"}}, "known_limit": "Against 12 measured cases on GaN and SiC, ten of this method's conduction edges were within about 0.8 eV, as often high as low. MgO's was about 3 eV too low, and that of an oxide of Al and Ti 1.5 eV too high. So a change in the barrier for electrons between insulators was no better than predicting none.", "caveats": ["By our own rule, a cell is partly crystallised if its cations' strongest Bragg peak is over half a perfect crystal's. Glassy ones have 0.15 to 0.4 of it, and some lie between.", "The hybrid's gaps of these glasses can miss those of real films by about 2 eV either way. Silica's is 9.9 eV against a measured 8.9 (Afanas'ev and Stesmans, 2000), and MgO's barriers on GaN are 2.3 eV for holes and 0.1 for electrons, against a measured 1.2 and 2.8 (Supardan and colleagues, 2019)."], "quench_ps": 13.8, "partly_crystallised": false, "density_g_cm3": 2.602, "optical_permittivity_zz": 3.331, "gap_ev": {"r2scan": 3.72, "hse06": 4.531, "dielectric_dependent_pbe0": 5.731, "dielectric_dependent_pbe0_with_vibrations": 5.632}, "cations": {"B": {"anions_around": 2.731, "median_bond_angstrom": 1.392}, "Sc": {"anions_around": 5.769, "median_bond_angstrom": 2.161}}, "largest_force_left_ev_angstrom": 0.061, "structure_from_learned_potential": {"lattice_angstrom": [[11.772, 0.0, 0.0], [0.0, 11.772, 0.0], [0.0, 0.0, 11.772]], "sites_fractional": [["O", 0.533, 0.2698, 0.3175], ["O", 0.3455, 0.0528, 0.3349], ["O", 0.7794, 0.0654, 0.717], ["O", 0.6031, 0.8483, 0.4669], ["B", 0.5662, 0.0158, 0.2064], ["O", 0.0195, 0.3539, 0.2942], ["B", 0.1066, 0.8424, 0.4519], ["O", 0.5718, 0.0265, 0.3255], ["B", 0.6523, 0.6328, 0.9288], ["N", 0.3212, 0.1937, 0.688], ["O", 0.701, 0.5675, 0.0174], ["O", 0.8846, 0.4502, 0.5518], ["Sc", 0.9253, 0.7444, 0.2936], ["N", 0.4685, 0.46, 0.1126], ["B", 0.2199, 0.2287, 0.7239], ["O", 0.6053, 0.1114, 0.1446], ["B", 0.8993, 0.8261, 0.0347], ["B", 0.7068, 0.5883, 0.1375], ["B", 0.1031, 0.911, 0.6585], ["B", 0.3418, 0.2081, 0.5677], ["Sc", 0.7199, 0.4539, 0.5535], ["Sc", 0.6268, 0.2128, 0.4595], ["Sc", 0.9946, 0.5891, 0.5119], ["B", 0.5577, 0.6404, 0.5935], ["O", 0.99, 0.2155, 0.5353], ["B", 0.5668, 0.9983, 0.8415], ["Sc", 0.8686, 0.4278, 0.3307], ["O", 0.0106, 0.868, 0.0327], ["B", 0.0871, 0.8418, 0.1146], ["O", 0.8758, 0.288, 0.7862], ["O", 0.2486, 0.2055, 0.4893], ["B", 0.0027, 0.0604, 0.2844], ["N", 0.8283, 0.8632, 0.9419], ["N", 0.5253, 0.9153, 0.151], ["Sc", 0.5648, 0.1601, 0.9848], ["O", 0.5944, 0.5661, 0.8536], ["Sc", 0.7085, 0.2213, 0.7524], ["B", 0.4329, 0.3593, 0.0807], ["N", 0.2876, 0.5603, 0.5912], ["N", 0.452, 0.1971, 0.5206], ["O", 0.7546, 0.9595, 0.2034], ["O", 0.7819, 0.7751, 0.3822], ["Sc", 0.5946, 0.4155, 0.2719], ["Sc", 0.8892, 0.9766, 0.8225], ["N", 0.7572, 0.4929, 0.196], ["O", 0.6729, 0.3051, 0.6146], ["O", 0.5305, 0.5518, 0.3366], ["N", 0.8097, 0.9566, 0.5434], ["O", 0.7507, 0.8259, 0.753], ["O", 0.1796, 0.2585, 0.1138], ["N", 0.6515, 0.7516, 0.9235], ["B", 0.2935, 0.881, 0.6242], ["Sc", 0.226, 0.0275, 0.4473], ["O", 0.7691, 0.1304, 0.3756], ["O", 0.7104, 0.381, 0.4021], ["O", 0.3104, 0.8866, 0.964], ["O", 0.8556, 0.7677, 0.1242], ["O", 0.9539, 0.3019, 0.9789], ["N", 0.0854, 0.9333, 0.5365], ["Sc", 0.3813, 0.2155, 0.3582], ["Sc", 0.985, 0.3336, 0.65], ["B", 0.2638, 0.4744, 0.3038], ["Sc", 0.6842, 0.8559, 0.0816], ["N", 0.2667, 0.5806, 0.2709], ["Sc", 0.4672, 0.0668, 0.652], ["Sc", 0.4307, 0.6105, 0.2092], ["B", 0.343, 0.6624, 0.6151], ["O", 0.0457, 0.7462, 0.4334], ["O", 0.1894, 0.8993, 0.1238], ["N", 0.9149, 0.6979, 0.6281], ["O", 0.2846, 0.7638, 0.6134], ["N", 0.6581, 0.6245, 0.5438], ["N", 0.4435, 0.7768, 0.303], ["O", 0.4267, 0.2646, 0.0293], ["Sc", 0.1072, 0.292, 0.4226], ["O", 0.2104, 0.9224, 0.7014], ["B", 0.7404, 0.0272, 0.6121], ["B", 0.7586, 0.3794, 0.1464], ["B", 0.9612, 0.7826, 0.6843], ["Sc", 0.763, 0.7839, 0.575], ["O", 0.0841, 0.1124, 0.3541], ["N", 0.1069, 0.436, 0.5451], ["O", 0.651, 0.68, 0.1806], ["B", 0.7462, 0.8092, 0.8676], ["Sc", 0.2437, 0.7601, 0.2499], ["N", 0.4639, 0.6689, 0.6468], ["B", 0.2185, 0.1667, 0.0706], ["O", 0.6352, 0.29, 0.8887], ["B", 0.2528, 0.9568, 0.0357], ["O", 0.9614, 0.1136, 0.189], ["O", 0.8358, 0.304, 0.1899], ["O", 0.5188, 0.9189, 0.7725], ["B", 0.2023, 0.4952, 0.5703], ["Sc", 0.5094, 0.7461, 0.8056], ["O", 0.6186, 0.9925, 0.9445], ["B", 0.4522, 0.8254, 0.1876], ["O", 0.6357, 0.0716, 0.5784], ["N", 0.3613, 0.955, 0.5581], ["Sc", 0.0077, 0.2732, 0.1359], ["O", 0.0748, 0.7593, 0.1945], ["O", 0.2666, 0.3687, 0.3344], ["Sc", 0.7769, 0.1255, 0.21], ["O", 0.9506, 0.9664, 0.3311], ["Sc", 0.9512, 0.0469, 0.4891], ["O", 0.9236, 0.5829, 0.3573], ["Sc", 0.4572, 0.9206, 0.406], ["O", 0.6654, 0.3378, 0.0946], ["B", 0.3587, 0.784, 0.9942], ["N", 0.3779, 0.7577, 0.1133], ["Sc", 0.7276, 0.9482, 0.3797], ["B", 0.9187, 0.2379, 0.8897], ["O", 0.1985, 0.8646, 0.381], ["O", 0.5521, 0.1121, 0.8052], ["O", 0.3904, 0.714, 0.9092], ["Sc", 0.5942, 0.4309, 0.963], ["O", 0.1232, 0.268, 0.7483], ["N", 0.256, 0.0735, 0.0273], ["N", 0.0092, 0.8759, 0.7317], ["O", 0.9149, 0.122, 0.8968], ["Sc", 0.6146, 0.7039, 0.3678]]}, "structure_after_r2scan": {"lattice_angstrom": [[12.02, 0.18, -0.278], [0.18, 11.38, 0.16], [-0.278, 0.16, 11.664]], "sites_fractional": [["O", 0.5165, 0.2589, 0.3144], ["O", 0.3432, 0.0434, 0.353], ["O", 0.8002, 0.0505, 0.7195], ["O", 0.6009, 0.8304, 0.4751], ["B", 0.5802, 0.0159, 0.2264], ["O", 0.0152, 0.358, 0.2908], ["B", 0.0923, 0.85, 0.4431], ["O", 0.5735, 0.031, 0.3452], ["B", 0.6467, 0.6338, 0.9363], ["N", 0.3398, 0.2002, 0.7], ["O", 0.6822, 0.5572, 0.0268], ["O", 0.8817, 0.4496, 0.5295], ["Sc", 0.9015, 0.7515, 0.2751], ["N", 0.4535, 0.4525, 0.1007], ["B", 0.2356, 0.2281, 0.728], ["O", 0.6487, 0.0941, 0.1681], ["B", 0.8891, 0.8198, 0.0032], ["B", 0.705, 0.5779, 0.1449], ["B", 0.0996, 0.9238, 0.6496], ["B", 0.3527, 0.2135, 0.5778], ["Sc", 0.721, 0.4303, 0.5511], ["Sc", 0.6219, 0.194, 0.4578], ["Sc", 0.9846, 0.6, 0.4991], ["B", 0.5486, 0.6222, 0.5942], ["O", 0.9963, 0.2188, 0.527], ["B", 0.5806, 0.0046, 0.863], ["Sc", 0.8667, 0.422, 0.3397], ["O", 0.99, 0.885, 0.0126], ["B", 0.0692, 0.862, 0.1007], ["O", 0.8883, 0.3049, 0.7727], ["O", 0.2557, 0.2116, 0.502], ["B", 0.0374, 0.0874, 0.2821], ["N", 0.833, 0.8487, 0.8947], ["N", 0.5365, 0.9151, 0.1724], ["Sc", 0.61, 0.1691, 0.0056], ["O", 0.5929, 0.5746, 0.8505], ["Sc", 0.7317, 0.211, 0.7665], ["B", 0.4334, 0.345, 0.0689], ["N", 0.274, 0.5821, 0.5896], ["N", 0.4567, 0.1968, 0.5268], ["O", 0.7871, 0.9166, 0.232], ["O", 0.7752, 0.7497, 0.397], ["Sc", 0.5862, 0.399, 0.2635], ["Sc", 0.9225, 0.9874, 0.8439], ["N", 0.7541, 0.4751, 0.2005], ["O", 0.6831, 0.2795, 0.6163], ["O", 0.5241, 0.5447, 0.3185], ["N", 0.8097, 0.9307, 0.5532], ["O", 0.6966, 0.7858, 0.7404], ["O", 0.1714, 0.2669, 0.0812], ["N", 0.656, 0.755, 0.9378], ["B", 0.2994, 0.8897, 0.6482], ["Sc", 0.2279, 0.0249, 0.4735], ["O", 0.7787, 0.1115, 0.3944], ["O", 0.7019, 0.3605, 0.3994], ["O", 0.3044, 0.9006, 0.9463], ["O", 0.8533, 0.7565, 0.0923], ["O", 0.9508, 0.3305, 0.9715], ["N", 0.0722, 0.9393, 0.5282], ["Sc", 0.3714, 0.2121, 0.3634], ["Sc", 0.9961, 0.34, 0.6423], ["B", 0.2525, 0.4836, 0.2911], ["Sc", 0.6813, 0.8514, 0.094], ["N", 0.2547, 0.5924, 0.2512], ["Sc", 0.4818, 0.0678, 0.6667], ["Sc", 0.416, 0.6107, 0.1963], ["B", 0.3406, 0.6701, 0.6331], ["O", 0.0242, 0.7599, 0.4188], ["O", 0.1756, 0.9039, 0.0931], ["N", 0.9227, 0.696, 0.6387], ["O", 0.2905, 0.7723, 0.6748], ["N", 0.6442, 0.5981, 0.5453], ["N", 0.4339, 0.7745, 0.3101], ["O", 0.4516, 0.2485, 0.0172], ["Sc", 0.1154, 0.2981, 0.4198], ["O", 0.2065, 0.96, 0.6807], ["B", 0.7457, 0.0046, 0.6229], ["B", 0.7537, 0.3598, 0.1508], ["B", 0.9673, 0.7886, 0.6862], ["Sc", 0.7579, 0.7552, 0.5824], ["O", 0.1263, 0.132, 0.3402], ["N", 0.1033, 0.4492, 0.5397], ["O", 0.6654, 0.6795, 0.189], ["B", 0.732, 0.7974, 0.8527], ["Sc", 0.2372, 0.7808, 0.2425], ["N", 0.4606, 0.6635, 0.645], ["B", 0.1819, 0.1733, 0.0241], ["O", 0.6615, 0.3031, 0.8922], ["B", 0.225, 0.9639, 0.9982], ["O", 0.997, 0.1206, 0.1731], ["O", 0.8346, 0.2781, 0.1844], ["O", 0.517, 0.9313, 0.8007], ["B", 0.1944, 0.5121, 0.5682], ["Sc", 0.5168, 0.7519, 0.7997], ["O", 0.6358, 0.991, 0.9673], ["B", 0.4505, 0.8321, 0.1988], ["O", 0.6384, 0.047, 0.5899], ["N", 0.3755, 0.9473, 0.578], ["Sc", 0.0087, 0.292, 0.1297], ["O", 0.0573, 0.7932, 0.1943], ["O", 0.2577, 0.3753, 0.3285], ["Sc", 0.824, 0.0917, 0.2329], ["O", 0.9644, 0.0151, 0.3351], ["Sc", 0.9273, 0.0551, 0.4975], ["O", 0.9213, 0.5828, 0.3376], ["Sc", 0.4561, 0.9156, 0.4217], ["O", 0.6543, 0.3254, 0.1017], ["B", 0.3638, 0.8015, 0.9908], ["N", 0.3745, 0.7799, 0.1146], ["Sc", 0.7189, 0.9275, 0.3986], ["B", 0.909, 0.2643, 0.8882], ["O", 0.1914, 0.8638, 0.3878], ["O", 0.5832, 0.1191, 0.8182], ["O", 0.4105, 0.7273, 0.9182], ["Sc", 0.5805, 0.4299, 0.9558], ["O", 0.1367, 0.2648, 0.7404], ["N", 0.1893, 0.0781, 0.9653], ["N", 0.0205, 0.8841, 0.7306], ["O", 0.872, 0.15, 0.9065], ["Sc", 0.6076, 0.6893, 0.3696]]}, "run_times": ["r²SCAN and HSE06 on the channel's crystal in our DFT code (4 atoms): 11 s on 16 vCPUs (Intel Xeon).", "melt, quench and vibrations of the glass with PET-MAD, 6 runs (120 atoms): 2,252 to 2,642 s each on 4 vCPUs (AMD EPYC).", "r²SCAN relaxation of the glass in our DFT code, 6 runs (120 atoms): 533 to 1,695 s each on 16 vCPUs (AMD EPYC, Intel Xeon).", "levels of the glass in our DFT code, once with HSE06 and twice with dielectric-dependent PBE0, 6 runs (120 atoms): 348 to 788 s each on 16 vCPUs (Intel Xeon).", "melt and quench of the insulator on the channel with PET-MAD, 10 runs (305 atoms): 842 to 1,966 s each on 16 vCPUs (AMD EPYC, Intel Xeon).", "r²SCAN relaxation of the stack in our DFT code, 10 runs (395 atoms): 420 to 1,782 s each on 16 vCPUs (Intel Xeon)."]}